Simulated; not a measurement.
{"formula": "AgCu3In4Te8", "space_group": "P1", "property": "surface energy and band edges", "of": {"face": "(1 -1 1)", "terminations": ["2 Te (out of 3 Te), with 5 Te at 0.23 Å beneath it as cut", "Te (out of 3 Te), with AgCu3In4 at 2.56 Å beneath it as cut"]}, "method": {"name": "r²SCAN+rVV10 on a slab", "program": "dft"}, "notes": ["The cut shares one plane's atoms unevenly between the two sides, and a face that ends in a whole plane can have very different values.", "The cut breaks 4.4 In–Te (2.80 to 2.83 Å), 2.2 Cu–Te (2.56 to 2.58 Å) and 0.7 Ag–Te (2.76 Å) bonds per nm², for the two new faces together.", "The slab's two sides differ, so its energy and stress are their means, and any pair of numbers is in the order of the terminations.", "The slab is bare and stoichiometric. A learned potential (PET-OMat) chose its cut.", "The values leave out spin–orbit coupling.", "The remaining notes are on the crystal's structure and ground state.", "The ground state's two gaps alone don't show whether spin–orbit coupling has inverted the bands.", "r²SCAN+rVV10 puts Cu's and Ag's filled d levels too high, so such a compound's gap is typically 0.6 to 1.1 eV too narrow, and can close.", "With spin–orbit coupling a gap in r²SCAN+rVV10 is usually too narrow, unless the bands are inverted, so it needn't be nearer the real one than the gap without."], "caution": "Some of these results are doubtful; see the notes after them.", "values": {"mean_surface_energy_J_per_m2": null, "ionisation_energy_eV": null, "electron_affinity_eV": null}, "structure": {"cell": {"a": 6.255, "b": 7.669, "c": 11.719, "alpha": 77.33, "beta": 74.52, "gamma": 65.94}, "sites": [["Ag", "1a", 0, 0, 0], ["Cu", "1a", -0.002, 0.5024, 0.4978], ["Cu", "1a", 0.7463, 0.1274, 0.3798], ["Cu", "1a", 0.7517, 0.6254, 0.8675], ["In", "1a", 0.2471, 0.3764, 0.1273], ["In", "1a", 0.2506, 0.8768, 0.6197], ["In", "1a", 0.5002, 0.2561, 0.7444], ["In", "1a", 0.4981, 0.7466, 0.2529], ["Te", "1a", 0.0875, 0.813, 0.4357], ["Te", "1a", 0.1013, 0.3305, 0.9322], ["Te", "1a", 0.3682, 0.2085, 0.5452], ["Te", "1a", 0.4005, 0.6872, 0.0475], ["Te", "1a", 0.6386, 0.064, 0.1994], ["Te", "1a", 0.6573, 0.5658, 0.6828], ["Te", "1a", 0.8674, 0.9218, 0.8163], ["Te", "1a", 0.8731, 0.4206, 0.3301]], "relaxed_in": "r²SCAN+rVV10", "starting_structure": "a calculated one from the Materials Project", "slab": {"atoms": 80, "thickness_A": 18.1, "surface_cell": {"a": 11.71, "b": 11.72, "gamma": 98.1}}}, "ground_state": {"method": "r²SCAN+rVV10", "program": "dft", "energy_above_hull_meV_per_atom": 2, "magnetic_order": "none"}, "notes_on_the_results": {"notes": ["As cut, the slab seems to have an electric field inside, from a polar cut or from charge that passes between its sides, and it wasn't relaxed. Another termination of this face needn't have one. Such a field tilts a slab's levels, and makes its energy depend on its thickness. So its figures are unreliable, and none is given as a value."], "on_the_method": {"known_error": "None applies, since it gives no value."}}, "run_times": {"this_property": ["The learned potential PET-OMat, first guess at the structure, which DFT may not use (16 atoms): 7 s on 4 vCPUs (AMD EPYC).", "The learned potential PET-OMat, screening and relaxations of candidate slabs, 5 runs (at most 128 atoms): from 87 s (1 face) to 6.0 min (20 faces) on 16 vCPUs (AMD EPYC), summing to 13 min.", "r²SCAN+rVV10 single point, 31 runs: from 21 s (16 atoms, 80 k-points) to 12 min (128 atoms, 15 k-points, cell with vacuum) on 16 vCPUs, summing to 1.7 h.", "r²SCAN+rVV10 single point, 2 runs (16 atoms): 85 s (64 k-points) and 2.5 min (96 k-points) on 4 vCPUs (Intel Xeon).", "r²SCAN+rVV10 relaxation in a fixed cell, 8 runs (cell with vacuum): from 73 s (48 atoms, 6 k-points, 5 steps) to 6.7 min (128 atoms, 4 k-points, 7 steps) on 16 vCPUs (AMD EPYC), summing to 27 min.", "r²SCAN+rVV10 single point with band energies, 6 runs: from 15 s (16 atoms, 40 k-points, bands at 1 k-point) to 11 min (128 atoms, 6 k-points, bands at 10 k-points, cell with vacuum) on 16 vCPUs (AMD EPYC), summing to 33 min.", "HSE06 single point with band energies (16 atoms, 32 k-points, bands at 3 k-points): 53 s on 32 vCPUs (AMD EPYC).", "HSE06 single point (16 atoms, 32 k-points): 6.6 min on 32 vCPUs (AMD EPYC).", "HSE06 single point, 2 runs (48 atoms, 6 k-points, cell with vacuum): 9.2 to 15 min each on 16 vCPUs.", "Together these used 58 vCPU-hours.", "These runs were for 8 cuts of its faces together."]}}